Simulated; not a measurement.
{"formula": "RbGa3", "space_group": "I-4m2", "property": "infrared spectrum", "method": {"name": "r²SCAN, from the harmonic vibrations at Γ and the Born charges", "program": "dft", "known_error": "In our tests of r²SCAN on 200 measured infrared and Raman lines of 41 crystals, half of the frequencies were within 1.6% and nine in ten within 7%, soft ones worst, but no intensity was compared with a measurement."}, "notes": ["By symmetry, the optical modes are 5A1 + 2B1, seen in Raman spectra alone; 6B2 + 9E, seen in both Raman and infrared spectra; and 2A2, seen in neither.", "The lines are at their harmonic, transverse frequencies. Stability away from Γ wasn't calculated. Intensities are areas, averaged over directions and for a mole of the formula as it's written. A relative one has the largest as 100, and is null where symmetry forbids the line. Brackets give the direction of the field that is absorbed. Only the main shares of the kinetic energy are given."], "caution": "The crystal's structure or ground state is in some doubt; see the notes after the results.", "structure": {"cell": {"a": 6.296, "c": 14.94}, "sites": [["Rb", "2a", 0, 0, 0], ["Rb", "4f", 0, 0.5, 0.1278], ["Ga", "2b", 0, 0, 0.5], ["Ga", "8i", 0.2071, 0, 0.2236], ["Ga", "8i", 0.3068, 0, 0.3911]], "relaxed_in": "r²SCAN", "starting_structure": "a calculated one from the Materials Project"}, "values": {"infrared_active_lines": 15, "strongest_line_cm-1": 144, "its_intensity_km_per_mol": 85.8, "total_intensity_km_per_mol": 271, "highest_polar_longitudinal_frequency_cm-1": 270, "lines": [{"frequency_cm-1": 56, "symmetry": "E (⊥ c)", "relative_intensity": 7, "raman_active": true, "kinetic_energy": "Rb 83%, Ga 17%"}, {"frequency_cm-1": 67, "symmetry": "B2 (∥ c)", "relative_intensity": 13, "raman_active": true, "kinetic_energy": "Rb 82%, Ga 18%"}, {"frequency_cm-1": 72, "symmetry": "E (⊥ c)", "relative_intensity": 0, "raman_active": true, "kinetic_energy": "Rb 57%, Ga 43%"}, {"frequency_cm-1": 74, "symmetry": "E (⊥ c)", "relative_intensity": 4, "raman_active": true, "kinetic_energy": "Ga 94%"}, {"frequency_cm-1": 80, "symmetry": "E (⊥ c)", "relative_intensity": 29, "raman_active": true, "kinetic_energy": "Ga 54%, Rb 46%"}, {"frequency_cm-1": 83, "symmetry": "A1", "relative_intensity": null, "raman_active": true, "kinetic_energy": "Rb 94%"}, {"frequency_cm-1": 90, "symmetry": "E (⊥ c)", "relative_intensity": 9, "raman_active": true, "kinetic_energy": "Ga 50%, Rb 50%"}, {"frequency_cm-1": 92, "symmetry": "A2", "relative_intensity": null, "raman_active": false, "kinetic_energy": "Ga 100%"}, {"frequency_cm-1": 93, "symmetry": "B1", "relative_intensity": null, "raman_active": true, "kinetic_energy": "Ga 100%"}, {"frequency_cm-1": 97, "symmetry": "A2", "relative_intensity": null, "raman_active": false, "kinetic_energy": "Ga 100%"}, {"frequency_cm-1": 101, "symmetry": "B2 (∥ c)", "relative_intensity": 3, "raman_active": true, "kinetic_energy": "Rb 86%"}, {"frequency_cm-1": 108, "symmetry": "E (⊥ c)", "relative_intensity": 8, "raman_active": true, "kinetic_energy": "Ga 75%, Rb 25%"}, {"frequency_cm-1": 111, "symmetry": "A1", "relative_intensity": null, "raman_active": true, "kinetic_energy": "Ga 95%"}, {"frequency_cm-1": 144, "symmetry": "E (⊥ c)", "relative_intensity": 100, "raman_active": true, "kinetic_energy": "Ga 97%"}, {"frequency_cm-1": 146, "symmetry": "B1", "relative_intensity": null, "raman_active": true, "kinetic_energy": "Ga 100%"}, {"frequency_cm-1": 155, "symmetry": "B2 (∥ c)", "relative_intensity": 25, "raman_active": true, "kinetic_energy": "Ga 98%"}, {"frequency_cm-1": 157, "symmetry": "A1", "relative_intensity": null, "raman_active": true, "kinetic_energy": "Ga 99%"}, {"frequency_cm-1": 174, "symmetry": "B2 (∥ c)", "relative_intensity": 11, "raman_active": true, "kinetic_energy": "Ga 100%"}, {"frequency_cm-1": 180, "symmetry": "E (⊥ c)", "relative_intensity": 60, "raman_active": true, "kinetic_energy": "Ga 100%"}, {"frequency_cm-1": 195, "symmetry": "B2 (∥ c)", "relative_intensity": 3, "raman_active": true, "kinetic_energy": "Ga 99%"}, {"frequency_cm-1": 214, "symmetry": "E (⊥ c)", "relative_intensity": 2, "raman_active": true, "kinetic_energy": "Ga 100%"}, {"frequency_cm-1": 231, "symmetry": "A1", "relative_intensity": null, "raman_active": true, "kinetic_energy": "Ga 100%"}, {"frequency_cm-1": 255, "symmetry": "A1", "relative_intensity": null, "raman_active": true, "kinetic_energy": "Ga 100%"}, {"frequency_cm-1": 269, "symmetry": "B2 (∥ c)", "relative_intensity": 41, "raman_active": true, "kinetic_energy": "Ga 100%"}]}, "ground_state": {"method": "r²SCAN", "program": "dft", "energy_above_hull_meV_per_atom": 0, "magnetic_order": "none"}, "notes_on_the_results": {"notes": ["The Born charges, as means over directions and each element's atoms, are 1.17 for Rb and −0.39 for Ga. A line's dipole needn't follow from the mean Born charges, since their principal values run from 0.90 to 1.43 for Rb and from −2.13 to 1.36 for Ga.", "The remaining notes are on the crystal's structure and ground state.", "In r²SCAN, a gap as narrow as this crystal's is often half the real one, or less."]}, "run_times": {"this_property": ["r²SCAN DFPT Γ-point phonons, permittivity and Born charges with their ground state (12 atoms, 147 k-points, 10×10×10 k-mesh for the density and further k-points of its own for the field's response): 1.7 min on 16 vCPUs (AMD EPYC)."]}}